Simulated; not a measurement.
{"step": "SiH3CH3* → SiH2CH3* + H*", "covered_by": "Si*, 24 in the cell, or 17.7 a nm²", "face": "Mo₃Si(110)", "about": "Part of a network of reactions for the thermal atomic layer deposition of Mo3Si on itself. The slab was cut from the crystal at rev-vdW-DF2's lattice (a = 4.891 Å), and is 6.7 Å thick, with its lowest 44% of atoms held and Si outermost. In rev-vdW-DF2 it had the lowest surface energy of 15 endings of 5 low-index faces that aren't polar, each in its smallest cell, at chemical potentials midway between those of the film's equilibria with its two neighbouring solids. In rev-vdW-DF2's tests of this slab with Cl, CO and an adatom, a finer k-mesh than the energies' moved an energy of adsorption by up to 0.008 eV (0.5%), a wider cell (where the site was the same) by 0.005 eV (0.3%), and more held layers by 0.05 eV (3.1%), where the percentages are of those energies' mean size.", "method": "Plane-wave PAW DFT in our DFT code. rev-vdW-DF2 made the structures and vibrations, from starts that learned potentials proposed, and r²SCAN+rVV10, optB88-vdW and RPBE are single points on those structures. optB88-vdW is close kin to rev-vdW-DF2, so their agreement shows little. RPBE has no dispersion, so it binds large fragments too weakly, to the slab and to each other. A star marks what is adsorbed. Energies are electronic, with no zero-point energy unless they say so. PET-MAD ran with D3 dispersion. The slab is Mo48Si24, with its lowest 32 atoms held, in a cell of 1.35 nm² by 27.5 Å, with a dipole correction. Its k-mesh is 2×2 shifted for structures and 3×3 shifted for energies, which are extrapolated from a Gaussian smearing of 0.2 eV. Each energy had a search for lower electronic states. rev-vdW-DF2's also tested for a magnet, and the other methods have spin only where it found one. In a bond or a structure the slab's atoms are marked (s) and the layer's (l), and z is from the slab's highest atom under the layer alone. Atoms count as bonded within 1.22 times the sum of their covalent radii plus 0.1 Å, and hollows of different stacking aren't told apart. Wavenumbers are with the slab held still, so by the reduced mass the stretch of a bond to one of its atoms is too low, by up to about half where that atom is much the lighter. The layer is held still too, so the stretch of a heavy atom's bond to one of its light atoms can be several times too low. The layer serves as the surface. Its atoms stay near their places in the lowest arrangement found in which all touch the slab, and none of the slab's moves by over about 1.8 Å. Each energy is taken against that layer alone. Whatever the equation names is added to the whole layer. Whether such a layer would form, or last at a process's temperature, isn't tested here. Each reactant and product is at its lowest found, in a cell of its own with the whole layer. But SiH3CH3* was sought by landing the free molecule, so a lower form may lie behind a barrier. A path may pass through such a form, and the values still count from the given one.", "the_layer_alone_in_rev-vdW-DF2": {"copies_by_their_bonds": {"Si to 1 Si": 7, "Si to 3 Mo and 2 Si": 5, "Si to 2 Mo and 2 Si": 4, "Si to 1 Mo": 3, "Si to 2 Mo and 1 Si": 2, "Si to 3 Mo and 1 Si": 2, "Si to 3 Mo and 3 Si": 1}, "contacts_of_bonding_length_between_copies": {"Si–Si": 40}}, "search": "The learned potential PET-MAD began 18 scans and 40 guesses with the bonds half made, and refined the lowest. DFT tried 3 of its lowest paths, and a lower one may exist. Moves between sites are taken to be faster than the step.", "known_errors": ["Against 15 barriers of small molecules on Ru, Rh, Ir and NiAl, derived from measurements (three are those of functionals that match molecular beams, one of them RPBE), the mean absolute error was 0.41 eV (46% of the mean size) in rev-vdW-DF2, 0.50 (55%) in r²SCAN+rVV10, 0.35 (39%) in optB88-vdW and 0.16 (18%) in RPBE. On average rev-vdW-DF2 put the 7 from the gas 0.56 eV (77%) too low, the 5 splittings on the surface 0.29 eV (31%) too low and the 3 recombinations 0.28 eV (22%) too high. In rev-vdW-DF2, 29 differences between them of over 0.2 eV (0.87 on average) were 58% off, and 86% had the right sign. So rev-vdW-DF2 missed our pass mark (0.2 eV and 25%, with differences under 50% off and 85% right in sign). RPBE met it. Trends between faces are barely tested. No measured case had a halogen, a precursor or a large ligand, or was on Mo or a silicide.", "That check is of clean faces. Among spectators only two values were checked, water's binding among O on Ru and CO's barrier to burning among O on Rh (with 0.44 of a layer, against the measured 0.5), and the mean absolute error was 0.18 eV (20% of the mean size) in rev-vdW-DF2, 0.33 (37%) in r²SCAN+rVV10, 0.18 (21%) in optB88-vdW and 0.27 (30%) in RPBE. These are too few for a pass.", "A lower arrangement may exist. A fragment that is no step's reactant has seldom had such a start.", "Of 161 random states and tops on covered faces, a search twice as long from another seed found one lower by over 0.1 eV for 29 (18%), by 1.12 eV at most, and only a higher one for 25. It found one for 1 of the 2 that had none.", "In 14 random cases with no spin in the narrower cells, VASP's r²SCAN+rVV10 gave the saddles' heights over their two ends within 0.008 eV of this program's on average (1.0% of their mean size), and 0.04 eV at worst."], "outcome": "The top is a saddle that was converged on DFT's forces, with a negative curvature along its mode. DFT relaxations from its two sides gave the structures before and after it. Those could stop at 0.05 eV/Å, so either may be a shelf and no true minimum.", "top_above_the_reactants_eV": {"covered": {"rev-vdW-DF2": 0.73, "r²SCAN+rVV10": 0.71, "optB88-vdW": 0.8, "RPBE": 0.76, "range": "0.09 eV, 12% of their mean size (0.09 eV without RPBE)"}, "clean": {"rev-vdW-DF2": 0.31, "r²SCAN+rVV10": 0.26, "optB88-vdW": 0.38, "RPBE": 0.31}}, "top_above_the_free_molecule_eV": {"covered": {"rev-vdW-DF2": 0.3, "r²SCAN+rVV10": 0.3, "optB88-vdW": 0.29, "RPBE": 0.97, "range": "0.68 eV, 146% of their mean size (0.01 eV without RPBE)", "signs": "agree"}, "clean": {"rev-vdW-DF2": -1.12, "r²SCAN+rVV10": -1.28, "optB88-vdW": -0.92, "RPBE": -0.44}}, "top_above_the_products_eV": {"covered": {"rev-vdW-DF2": 1.29, "r²SCAN+rVV10": 1.52, "optB88-vdW": 1.32, "RPBE": 1.39, "range": "0.23 eV, 17% of their mean size (0.23 eV without RPBE)"}, "clean": {"rev-vdW-DF2": 0.29, "r²SCAN+rVV10": 0.31, "optB88-vdW": 0.24, "RPBE": 0.22}}, "reaction_energy_eV": {"covered": {"rev-vdW-DF2": -0.56, "r²SCAN+rVV10": -0.81, "optB88-vdW": -0.52, "RPBE": -0.63, "range": "0.29 eV, 46% of their mean size (0.29 eV without RPBE)", "signs": "agree"}, "clean": {"rev-vdW-DF2": 0.02, "r²SCAN+rVV10": -0.05, "optB88-vdW": 0.14, "RPBE": 0.09}}, "rise_of_the_top_from_the_clean_face_eV": {"rev-vdW-DF2": 1.42, "r²SCAN+rVV10": 1.58, "optB88-vdW": 1.21, "RPBE": 1.41, "range": "0.37 eV, 26% of their mean size (0.37 eV without RPBE)", "signs": "agree"}, "rates": {"about": "By transition-state theory, at kT/h over the highest in free energy of the top and the two sides, with no tunnelling, diffusion or count of equivalent paths. Where two fragments meet, a constant is per site, and is to be multiplied by both coverages. The adsorbate's atoms vibrate harmonically on a rigid slab, with imaginary modes and those under 50 cm⁻¹ raised to that, which understates the entropy of what is loosely bound. They leave out the layer's own vibrations and the entropy of its arrangements.", "°C": [200, 300, 400], "forward": {"rev-vdW-DF2_zero_point_change_to_the_top_eV": -0.07, "rev-vdW-DF2_prefactor_over_the_top_at_300_°C_per_s": "2.0e+11", "log10_rate_constant_per_s": {"rev-vdW-DF2": [4.2, 5.5, 6.3], "r²SCAN+rVV10": [4.4, 5.6, 6.5], "optB88-vdW": [3.6, 4.9, 5.9], "RPBE": [4.0, 5.3, 6.2], "range": [0.8, 0.7, 0.6], "range_without_RPBE": [0.8, 0.7, 0.6]}}, "backward": {"rev-vdW-DF2_zero_point_change_to_the_top_eV": -0.06, "rev-vdW-DF2_prefactor_over_the_top_at_300_°C_per_s": "2.2e+12", "log10_rate_constant_per_s": {"rev-vdW-DF2": [-0.8, 1.5, 3.1], "r²SCAN+rVV10": [-3.3, -0.5, 1.4], "optB88-vdW": [-1.1, 1.3, 2.9], "RPBE": [-1.8, 0.7, 2.4], "range": [2.5, 2.0, 1.7], "range_without_RPBE": [2.5, 2.0, 1.7]}}, "from_the_gas": {"about": "Of an ideal gas that is trapped at every collision, and then either leaves or takes this step, on 15 sites a nm².", "collisions_per_site_and_s_at_10_Pa": [12000.0, 11000.0, 10000.0], "log10_chance_per_collision": {"rev-vdW-DF2": [-6.5, -5.9, -5.4], "r²SCAN+rVV10": [-6.5, -5.9, -5.4], "optB88-vdW": [-6.4, -5.8, -5.4], "RPBE": [-13.7, -11.8, -10.5], "range": [7.3, 6.0, 5.1], "range_without_RPBE": [0.1, 0.1, 0.0]}}}, "in_rev-vdW-DF2": {"apart": {"SiH3CH3*": "no bond to the slab", "SiH2CH3*": "Si to 1 Si", "H*": "H to 1 Si"}, "along_the_path": {"before": {"eV_against_the_top_on_the_structures_mesh": -0.73, "parting_Si5–H6_Å": 1.5, "bonded": "no bond to the slab"}, "top": {"eV_against_the_top_on_the_structures_mesh": 0.0, "parting_Si5–H6_Å": 1.75, "bonded": "Si to 1 Si; H to 1 Si"}, "after": {"eV_against_the_top_on_the_structures_mesh": -0.77, "parting_Si5–H6_Å": 3.33, "bonded": "Si to 1 Si; H to 1 Si"}}, "at_the_top": {"bonds_to_the_slab_Å": {"Si5–Si(l)": [2.62], "H6–Si(l)": [1.7]}, "own_bonds_Å": {"C1–H2": 1.1, "C1–H3": 1.1, "C1–H4": 1.1, "C1–Si5": 1.9, "Si5–H6": 1.75, "Si5–H7": 1.51, "Si5–H8": 1.5}, "bader_charge_e": -0.24, "bader_charges_e": {"C1": -0.68, "H2": 0.01, "H3": 0.02, "H4": 0.01, "Si5": 2.27, "H6": -0.57, "H7": -0.64, "H8": -0.65}, "work_function_eV": {"the_layer_alone": 4.65, "with_it": 4.54}, "wavenumbers_cm-1": "189i 52 98 107 177 201 322 502 598 644 676 717 828 861 890 1212 1232 1394 1399 2032 2121 2928 3007 3016", "structure_Å": "C1 0.00 0.00 4.81; H2 1.01 0.10 4.38; H3 0.07 0.04 5.91; H4 -0.40 -0.99 4.54; Si5 -1.15 1.39 4.23; H6 -0.40 1.26 2.66; H7 -2.43 1.13 4.99; H8 -0.59 2.72 4.65; Si(l) -2.85 2.28 2.45; Si(l) -0.01 1.50 1.02"}}, "notes": ["SiH3CH3* is bound differently on the clean face (Si to 2 Mo and 2 Si; H to 1 Mo (×2)), so the two faces' values are of unlike states.", "SiH3CH3* is taken as it lands from the gas, with no full bond from its Si to the slab. A form with one may be much lower, and may be the one in which it lands on another face.", "In RPBE the reactant lies above the free molecule at this structure, so barriers and rates from that state mean little there."], "notes_on_the_results": {"doubts": ["H* moves an atom of the slab or the layer by 1.45 Å, so it doesn't simply lie on the face as that was cut."]}, "run_times": ["a search for a fragment's layers with the learned potential PET-MAD (104 atoms): 2,033 s on 16 vCPUs (AMD EPYC).", "anneals by molecular dynamics, and relaxations with a learned potential, and not DFT (96 atoms): 96 s on one shared H100.", "relaxations with a learned potential, and not DFT (96 atoms): 3 s on one shared H100.", "rev-vdW-DF2 relaxation of a slab in our DFT code, 4 runs (96 atoms): 106 to 278 s each on 16 vCPUs (AMD EPYC).", "rev-vdW-DF2 single point on a slab in our DFT code, with a search for lower electronic states, 4 runs (96 to 104 atoms): 53 to 667 s each on 16 vCPUs (AMD EPYC).", "a search for a fragment's poses with the learned potential PET-MAD (104 atoms): 313 s on 16 vCPUs (Intel Xeon).", "a search for a step's saddles with the learned potential PET-MAD (104 atoms): 1,944 s on 16 vCPUs (Intel Xeon).", "rev-vdW-DF2 search for a saddle and its ends in our DFT code, with the learned potential PET-MAD choosing the steps (104 atoms): 1,547 s on 16 vCPUs (Intel Xeon).", "r²SCAN+rVV10 single point on a slab in our DFT code, with a search for lower electronic states, 2 runs (96 to 104 atoms): 182 to 280 s each on 16 vCPUs (AMD EPYC).", "optB88-vdW single point on a slab in our DFT code, with a search for lower electronic states, 2 runs (96 to 104 atoms): 84 to 133 s each on 16 vCPUs (Intel Xeon).", "RPBE single point on a slab in our DFT code, with a search for lower electronic states, 2 runs (96 to 104 atoms): 75 to 76 s each on 16 vCPUs (AMD EPYC, Intel Xeon).", "rev-vdW-DF2 force constants of an adsorbate by finite differences in our DFT code, 2 runs (104 atoms): 475 to 505 s each on 16 vCPUs (AMD EPYC)."]}